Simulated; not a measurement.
{"formula": "Mg2TeS", "space_group": "P3m1", "property": "point defect", "of": {"defect": "Te on S's site"}, "method": {"name": "HSE06 supercell at one k-point, with the atoms held where r²SCAN+rVV10 left them after a search in PBEsol, and corrected for its size", "program": "VASP 6.6.1, with our DFT code for the band gap and the permittivities, and pydefect 0.10.1 for the correction"}, "notes": ["Charges from +2 to −2 were calculated, in a supercell of 48 atoms whose images lie 11.0 Å apart. There, at one mean-value k-point, away from Γ, VASP relaxed 15 defect structures with PBEsol, and then, with r²SCAN+rVV10, the best at each charge that the defect held. A relaxation stops, often at its first step in the second functional, once it is predicted to gain under 4 meV more in the first or 8 meV in the second, and that gain is counted. One that runs out of steps may have up to 50 meV left. The size correction (after Kumagai and Oba) uses a static permittivity of 7.0 to 7.7 by axis.", "An electron that might trap itself beside it wasn't sought. Only the nearest neighbours are listed, so longer bonds may be left out.", "The remaining notes are on the crystal's structure and ground state.", "The gap in r²SCAN+rVV10 is typically 20 to 30% too narrow, by our tests.", "With spin–orbit coupling a gap in r²SCAN+rVV10 is usually too narrow, so it needn't be nearer the real one than the gap without."], "caution": "The crystal's structure or ground state is in some doubt; see the notes after the results.", "values": {"host_band_gap_eV": 2.4, "stable_charges": [0], "transition_levels": []}, "structure": {"cell": {"a": 4.275, "c": 6.96}, "sites": [["Mg", "1a", 0, 0, 0], ["Mg", "1b", "1/3", "2/3", 0.4371], ["Te", "1a", 0, 0, 0.5984], ["S", "1b", "1/3", "2/3", 0.0867]], "relaxed_in": "r²SCAN+rVV10", "starting_structure": "a calculated one from the Open Quantum Materials Database"}, "ground_state": {"method": "r²SCAN+rVV10", "program": "our DFT code", "energy_above_hull_meV_per_atom": 91, "magnetic_order": "none"}, "notes_on_the_results": {"notes": ["VASP then ran HSE06 on one of the defect's structures and on the perfect cell, with the atoms held. Those are the states that were stable in r²SCAN or might become so, and the hybrid hasn't tested any other charge. The valence-band top is the perfect cell's highest level, moved by r²SCAN's step from its k-point to the true top, and the gap of 2.4 eV is HSE06's by our DFT code. These values leave out spin–orbit coupling, which narrows the ground state's gap by 0.27 eV.", "The defect is neutral at every Fermi level, with no level found in the gap. No positive state was found to be stable in the gap. No negative state was found to be stable in the gap.", "Counting from the valence-band top, the study from r²SCAN+rVV10's energies, in the same gap, has no level in the gap.", "At a charge of 0, it has 4 Mg at 2.73 to 2.81 Å, where S had 4 Mg at 2.44 to 2.54 Å.", "The remaining notes are on the crystal's structure and ground state.", "Another structure of this formula, one from Alexandria in space group I-42d, lies 35 meV per atom below the crystal."], "on_the_method": {"known_error": "This sort of defect wasn't checked systematically, but donors' levels deeper than 0.1 eV were 0.3 eV from measured ones on average, and anion vacancies' 0.5 eV."}}, "run_times": {"this_property": ["Our DFT code, r²SCAN single point, 2 runs (4 atoms): 9 s (108 k-points) and 10 s (450 k-points) on 4 vCPUs (AMD EPYC).", "Our DFT code, r²SCAN single point with band energies, 2 runs (4 atoms, 108 k-points): 6 s (bands at 3 k-points) and 11 s (bands at 69 k-points) on 4 vCPUs (AMD EPYC).", "Our DFT code, HSE06 single point (4 atoms, 108 k-points): 23 s on 16 vCPUs (Intel Xeon).", "Our DFT code, r²SCAN single point with band energies (4 atoms, 240 k-points, bands at 4 k-points): 4 s on 4 vCPUs (Intel Xeon).", "Our DFT code, r²SCAN DFPT Γ-point phonons, permittivity and Born charges with their ground state (4 atoms, 196 k-points, further k-points of its own for the field's response): 49 s on 4 vCPUs (Intel Xeon).", "pydefect, finite-size charge corrections, 18 runs: 2 to 4 s each on 4 vCPUs (AMD EPYC), summing to 49 s.", "Its runs, timed or not, include those on the perfect crystal, and the semilocal search for the defect's structures."]}}